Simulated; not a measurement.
{"material": "amorphous Si₅₈B₂₃P₁₉ oxide", "nominal_atomic_percent": {"B": 7.72, "O": 66.44, "P": 6.38, "Si": 19.46}, "how_its_cells_were_made": "The learned potential PET-MAD-S 1.6 cooled 6 melts of about 99 atoms (starting temperature 4300 to 4500 K) at 120 K/ps, with its pressure corrected to DFT's, to 45% of their starting temperature, and then to 300 K in a few ps. VASP, in r²SCAN+rVV10 without spin, then relaxed each glass's atoms and volume at 0 K. Springs kept the hot anions from pairing. So fast a quench leaves more disorder than a real glass has, and the composition may really crystallise or unmix.", "cell": "Number 5 of 6. One cell's values scatter about the glass's.", "atoms_in_the_cell": {"B": 7, "O": 66, "P": 7, "Si": 19}, "structure": {"method": "A learned potential's quench, last relaxed in r²SCAN+rVV10 by our DFT code.", "cubic_cell_side_angstrom": 11.0, "positions_angstrom": {"B": [[0.33, 0.1, 8.86], [0.54, 8.08, 4.29], [2.3, 10.21, 8.07], [9.28, 10.19, 1.74], [8.3, 3.11, 6.33], [7.03, 6.69, 2.93], [3.25, 4.41, 8.26]], "O": [[9.42, 4.81, 0.6], [3.64, 3.28, 8.83], [8.55, 2.16, 7.27], [6.41, 3.53, 3.53], [4.84, 1.33, 9.92], [6.17, 6.1, 3.99], [2.36, 1.31, 1.56], [2.45, 4.51, 7.19], [1.15, 7.56, 5.43], [4.79, 5.08, 2.03], [4.21, 10.65, 0.55], [5.19, 1.55, 4.71], [5.11, 6.24, 10.75], [10.41, 0.5, 7.95], [6.9, 1.88, 0.41], [1.5, 9.4, 7.29], [10.27, 9.39, 1.28], [7.68, 8.06, 7.81], [3.47, 7.78, 6.75], [8.92, 0.33, 0.97], [3.62, 9.91, 8.3], [5.72, 9.26, 6.75], [8.45, 1.05, 9.65], [1.79, 9.83, 0.63], [3.55, 10.63, 5.42], [5.52, 10.35, 3.65], [2.4, 2.12, 6.32], [10.67, 5.58, 9.5], [8.35, 6.72, 9.87], [3.01, 10.22, 2.86], [2.93, 1.64, 4.01], [6.66, 10.63, 0.0], [5.2, 1.28, 2.08], [7.29, 1.2, 3.44], [6.17, 2.93, 8.44], [4.53, 1.39, 7.1], [8.79, 3.33, 2.44], [2.15, 3.49, 2.63], [8.3, 4.21, 9.34], [8.03, 7.5, 3.47], [1.69, 0.26, 8.67], [6.16, 5.55, 8.55], [10.28, 8.52, 4.4], [3.51, 7.39, 1.6], [1.5, 4.08, 5.04], [7.68, 4.27, 6.76], [10.17, 5.43, 2.95], [1.38, 6.92, 8.03], [7.7, 5.55, 2.16], [1.28, 8.17, 3.14], [0.24, 3.24, 7.08], [8.55, 2.89, 5.02], [8.66, 9.98, 2.91], [0.48, 1.59, 3.24], [3.68, 5.65, 8.79], [5.04, 7.75, 8.82], [2.44, 5.98, 3.49], [8.52, 9.21, 9.93], [0.56, 7.92, 10.43], [7.99, 9.27, 5.37], [10.0, 7.84, 8.36], [4.11, 4.28, 4.41], [10.89, 10.48, 9.98], [3.81, 8.23, 4.1], [6.18, 7.36, 1.93], [7.83, 10.69, 7.52]], "P": [[1.53, 3.4, 6.44], [9.08, 4.88, 2.15], [7.8, 0.7, 10.99], [5.77, 0.89, 3.44], [1.86, 1.95, 2.93], [5.0, 6.28, 9.24], [8.61, 8.05, 9.07]], "Si": [[1.85, 7.89, 6.81], [2.84, 10.76, 1.36], [3.97, 9.83, 4.07], [8.83, 0.81, 8.06], [5.41, 0.75, 0.35], [7.33, 9.34, 6.81], [2.76, 7.48, 3.06], [7.1, 4.19, 8.27], [8.74, 8.78, 4.01], [4.76, 2.12, 8.52], [5.4, 4.78, 3.53], [0.23, 7.05, 9.11], [7.81, 2.79, 3.61], [9.2, 5.3, 10.11], [4.46, 8.73, 7.59], [4.91, 6.57, 1.38], [2.57, 4.46, 3.88], [3.7, 1.3, 5.58], [0.35, 9.4, 0.08]]}}, "density": {"method": "The volume that VASP's r²SCAN+rVV10 gave after the learned potential's quench.", "known_error": "It was 4% from the measured density (root mean square) in 45 oxide glasses and dense films.", "g_per_cm3": 2.35}, "thermal_conductivity": {"method": "Calculated by the harmonic theory of Allen and Feldman, in r²SCAN+rVV10 without spin, by our plane-wave PAW DFT code. That relaxed the cell's atoms again at its volume, to 0.003 eV/Å, and found its force constants by perturbation theory, at 500 eV and Γ. They were interpolated to 4×4×4 wavevectors, with the long-ranged forces of the Born charges. A mode's diffusivity sums its couplings to the others by the heat flux, and we gave that sum's delta function a Gaussian's standard deviation of 1.7 meV, which is four spacings of the lower half of the modes. The modes have Bose–Einstein statistics, and the structure is frozen at every temperature. Anharmonicity, the long free paths of sound waves, any electrons' heat and a film's interfaces are left out.", "known_error": "It usually reads low, and it failed its check on films. For about 55 bulk oxide glasses at room temperature, it gave a median 0.8 of the measured value, and 0.65 to 1.1 for eight in ten. About a quarter of those were measured as diffusivities, which we multiplied by our own heat capacities. For 19 oxide and nitride films the median was 0.8 too, but that range was 0.5 to 1.6, and it predicted the changes between one laboratory's films no better than assuming none. In–Zn and In–Ga–Zn oxides read 0.45 to 0.75, and no oxide of Hf or Zr could be checked. Other temperatures are nearly unchecked, and the cold values can be much lower still, as Si₃N₄'s was at 100 K.", "at_300_k_w_per_m_k": 0.801, "along_x_y_and_z_at_300_k_w_per_m_k": [0.757, 0.692, 0.956], "by_temperature_w_per_m_k": {"100 K": 0.406, "150 K": 0.557, "200 K": 0.664, "250 K": 0.742, "300 K": 0.801, "400 K": 0.885, "500 K": 0.939, "600 K": 0.975}}, "dielectric_response": {"method": "Perturbation theory in r²SCAN+rVV10 by our DFT code, on a shifted 2×2×2 mesh, with the ions' part from the harmonic modes at Γ. One soft mode can dominate that part in a cell.", "known_error": "These weren't themselves checked against measurements. In 356 oxide cells both constants were a median 2% above those of a method in VASP, whose static constant erred by about 25% against measured oxides. That one was 1.6 to 1.8 times too high for five of nine films with much La or Zr, and only 0.4 to 0.6 of the four highest measured constants, those of Nb₂O₅, SrTa₂O₆, LaLuO₃ and a bismuth borate.", "electronic_dielectric_constant": 2.25, "static_dielectric_constant": 4.23, "mean_born_charges_e": {"B": 2.31, "O": -1.57, "P": 3.43, "Si": 3.33}}, "run_times": ["r²SCAN+rVV10 relaxation, perturbation theory with a field and Allen–Feldman sums in our DFT code (99 atoms): 383 s on 16 vCPUs (AMD EPYC)."]}